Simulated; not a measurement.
{"formula": "Sr3Fe3NbSi2O14", "space_group": "P321", "property": "surface energy and band edges", "of": {"face": "(1 0 -1 1)", "terminations": ["SrO, with O at 0.32 Å beneath it as cut", "FeO2, with O at 0.21 Å beneath it as cut"]}, "method": {"name": "r²SCAN+U (U = 2.5 eV on Fe) on a slab", "program": "dft"}, "notes": ["The cut parts a slightly buckled plane of atoms, and a face that ends in the whole plane can have very different values.", "The cut breaks 10.9 Sr–O (2.55 to 2.94 Å), 4.1 Fe–O (1.87 Å) and 1.4 Si–O (1.65 Å) bonds per nm², for the two new faces together.", "The slab's two sides differ, so its energy and stress are their means, and any pair of numbers is in the order of the terminations.", "With a U, the d or f electrons at a face may have several states, and no other was sought.", "The slab is bare and stoichiometric. A learned potential (PET-OMat) chose its cut.", "The remaining notes are on the crystal's structure and ground state.", "In our tests on oxides, the gap in r²SCAN with a U missed measured ones by 0.5 eV on average, and was about as often too wide as too narrow.", "r²SCAN+U can choose the wrong magnetic order, or give one to a crystal that really has none."], "caution": "Some of these results are doubtful; see the notes after them.", "values": {"mean_surface_energy_J_per_m2": null, "ionisation_energy_eV": null, "electron_affinity_eV": null}, "structure": {"cell": {"a": 8.321, "c": 5.141}, "sites": [["Sr", "3e", 0.4302, 0, 0], ["Fe", "3f", 0.7519, 0, 0.5], ["Nb", "1a", 0, 0, 0], ["Si", "2d", "1/3", "2/3", 0.4605], ["O", "2d", "1/3", "2/3", 0.7718], ["O", "6g", 0.0842, 0.2188, 0.7689], ["O", "6g", 0.1669, 0.6923, 0.3289]], "relaxed_in": "r²SCAN+U (U = 2.5 eV on Fe)", "starting_structure": "a calculated one from the Materials Cloud three-dimensional crystals database, as copied in the data set Massive Atomic Diversity", "slab": {"atoms": 115, "thickness_A": 20.9, "surface_cell": {"a": 8.32, "b": 9.78, "gamma": 115.1}}}, "ground_state": {"method": "r²SCAN+U", "program": "dft", "energy_above_hull_meV_per_atom": 13, "magnetic_order": "ferrimagnetic", "kind_of_order_is_decided_in_this_method": false}, "notes_on_the_results": {"notes": ["As cut, the slab has an electric field inside, from a polar cut or from charge that passes between its sides, and it wasn't relaxed. Another termination of this face needn't have one. Such a field tilts a slab's levels, and makes its energy depend on its thickness. So its figures are unreliable, and none is given as a value.", "The remaining notes are on the crystal's structure and ground state.", "The magnetic order is undecided, since most of the net moment is that of Fe spins, alone or in chains or layers, on which the other spins' couplings largely cancel, and no order was obtained that differs only in that these alternate.", "A non-collinear magnetic order, of which none was calculated, is likely to be lower.", "In its magnetic order, a distortion shifts atoms by up to 0.02 Å, which is averaged out in the structure that is given."], "on_the_method": {"known_error": "None applies, since it gives no value."}}, "run_times": {"this_property": ["The learned potential PET-OMat, first guess at the structure, which DFT may not use (23 atoms): 16 s on 4 vCPUs (AMD EPYC).", "The learned potential PET-OMat, screening and relaxations of candidate slabs, 4 runs: from 1.7 min (at most 96 atoms, 1 face) to 7.2 min (at most 200 atoms, 4 faces) on 16 vCPUs (Intel Xeon), summing to 17 min.", "r²SCAN+U relaxation in a fixed cell, 6 runs (spin-polarised, cell with vacuum): from 94 s (46 atoms, 8 k-points, 8 steps) to 31 min (115 atoms, 24 k-points, 9 steps) on 16 vCPUs (AMD EPYC), summing to 68 min.", "r²SCAN+U relaxation in a fixed cell (115 atoms, 20 k-points, spin-polarised, cell with vacuum, 7 steps): 10 min on 32 vCPUs (AMD EPYC).", "r²SCAN+U single point, 13 runs (spin-polarised): from 20 s (23 atoms, 48 k-points) to 12 min (69 atoms, 44 k-points, cell with vacuum) on 16 vCPUs (AMD EPYC), summing to 53 min.", "r²SCAN+U single point, 4 runs (115 atoms, spin-polarised, cell with vacuum): from 14 min (42 k-points) to 18 min (44 k-points) on 32 vCPUs (AMD EPYC), summing to 66 min.", "r²SCAN+U single point with band energies, 2 runs (115 atoms, spin-polarised, cell with vacuum): 12 min (42 k-points, bands at 17 k-points) and 19 min (44 k-points, bands at 22 k-points) on 32 vCPUs (AMD EPYC).", "r²SCAN+U single point with band energies (23 atoms, 30 k-points, bands at 1 k-point, spin-polarised): 45 s on 4 vCPUs (AMD EPYC).", "HSE06 single point with band energies (23 atoms, 30 k-points, bands at 2 k-points, spin-polarised): 1.7 min on 16 vCPUs (AMD EPYC).", "HSE06 single point (69 atoms, 8 k-points, spin-polarised, cell with vacuum): 4.0 h on 32 vCPUs (AMD EPYC).", "Together these used 222 vCPU-hours.", "These runs were for 4 cuts of its faces together."]}}